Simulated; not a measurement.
{"formula": "Ga2SbP", "space_group": "I-42d", "property": "point defect", "of": {"defect": "P vacancy"}, "method": {"name": "HSE06 supercell at one k-point, with the atoms held where r²SCAN left them after a search in PBEsol, and corrected for its size", "program": "VASP 6.6.1, with our DFT code for the band gap and the permittivities, and pydefect 0.10.1 for the correction", "known_error": "Seven anion vacancies' levels were 0.5 eV from measured ones on average."}, "notes": ["The remaining notes are on the crystal's structure and ground state.", "The gap in r²SCAN is typically 20 to 30% too narrow, by our tests.", "With spin–orbit coupling a gap in r²SCAN is usually too narrow, so it needn't be nearer the real one than the gap without."], "caution": "Some of these results are doubtful; see the notes after them.", "values": {"host_band_gap_eV": 1.6, "stable_charges": [1, -1, -2, -3], "transition_levels": [{"charges": "+1/-1", "above_valence_band_eV": 0.54, "below_conduction_band_eV": 1.06}, {"charges": "-1/-2", "above_valence_band_eV": 1.56, "below_conduction_band_eV": 0.04}, {"charges": "-2/-3", "above_valence_band_eV": 1.6, "below_conduction_band_eV": 0.0}]}, "structure": {"cell": {"a": 5.795, "c": 11.494}, "sites": [["Ga", "8d", 0.2872, 0.25, 0.125], ["Sb", "4a", 0, 0, 0], ["P", "4b", 0, 0, 0.5]], "relaxed_in": "r²SCAN", "starting_structure": "a calculated one from the Alexandria database"}, "ground_state": {"method": "r²SCAN", "program": "our DFT code", "energy_above_hull_meV_per_atom": 37, "magnetic_order": "none"}, "notes_on_the_results": {"notes": ["Charges from +3 to −3 were calculated, in a supercell of 48 atoms whose images lie 10.8 Å apart. There, at one mean-value k-point, away from Γ, VASP relaxed 19 defect structures with PBEsol, and then, with r²SCAN, the best at each charge that the defect held. A relaxation stops, often at its first step in the second functional, once it is predicted to gain under 4 meV more in the first or 8 meV in the second, and that gain is counted. One that runs out of steps may have up to 50 meV left. The size correction (after Kumagai and Oba) uses a static permittivity of 14.0.", "VASP then ran HSE06 on seven of the defect's structures and on the perfect cell, with the atoms held. Those are the states that were stable in r²SCAN or might become so, and the hybrid hasn't tested any other charge. The valence-band top is the perfect cell's highest level, moved by r²SCAN's step from its k-point to the true top, and the gap of 1.6 eV is HSE06's by our DFT code. These values leave out spin–orbit coupling, which narrows the ground state's gap by 0.10 eV.", "As the Fermi level rises through the gap, the defect's charge goes from +1 to −1, then −2, then −3. (+1/−1) lies 0.54 eV above the valence-band top and 1.06 eV below the conduction-band bottom. It takes more than one electron at once (negative U), and there the charge 0 lies 0.16 eV higher. (−1/−2) lies 1.56 eV above the valence-band top and 0.04 eV below the conduction-band bottom. (−2/−3) lies 1.60 eV above the valence-band top and 0.00 eV below the conduction-band bottom.", "Counting from the valence-band top, the study from r²SCAN's energies, in the same gap, has (+1/−1) at 0.42 eV; (−1/−2) at 1.41 eV; (−2/−3) at 1.47 eV.", "At a charge of +1, its 4 nearest Ga (at first 2.38 Å away) move by up to 0.5 Å outwards and 0.4 Å inwards. At a charge of −1, its 4 nearest Ga (at first 2.38 Å away) move about 0.25 Å inwards. At a charge of −2, with one unpaired electron and 49% of the atoms' spin on two Ga and one Sb, its 4 nearest Ga (at first 2.38 Å away) move about 0.4 Å inwards. At a charge of −3, its 4 nearest Ga (at first 2.38 Å away) move about 0.55 Å inwards.", "That near the conduction-band bottom, and at so high a charge, (−1/−2) and (−2/−3) may not lie in the gap at all, given the error of the correction for the cell's size.", "The charge −2 is stable by only 0.02 eV, which is within this method's error, so it may not be stable at all."]}, "run_times": {"this_property": ["Our DFT code, r²SCAN single point (8 atoms, 75 k-points): 10 s on 4 vCPUs (Intel Xeon Platinum 8259CL).", "Our DFT code, HSE06 single point with band energies (8 atoms, 75 k-points, bands at 3 k-points): 62 s on 16 vCPUs (Intel Xeon).", "Our DFT code, r²SCAN single point with band energies (8 atoms, 5×5×5 k-mesh, bands at 4 k-points): 13 s on 4 vCPUs (Intel Xeon Platinum 8259CL).", "Our DFT code, r²SCAN DFPT Γ-point phonons, permittivity and Born charges with their ground state (8 atoms, 147 k-points, 9×9×9 k-mesh for the density and further k-points of its own for the field's response): 66 s on 16 vCPUs (AMD EPYC).", "pydefect, finite-size charge corrections, 28 runs: 2 to 4 s each on 4 vCPUs, summing to 69 s.", "Its runs, timed or not, include those on the perfect crystal, and the semilocal search for the defect's structures."]}}